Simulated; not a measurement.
{"title": "On amorphous HfF₄, HI hands one I to one Hf atom, and leaves with one of the surface's halogen atoms", "sort": "barrier of a ligand exchange", "process": "A model of a step in thermal atomic layer etching. Materials and reagents are varied systematically, so this pair needn't be a known or workable etch.", "equation": "F* + HI → I* + HF", "notation": "A star marks what is bound to the surface. Each gas is the one written molecule, though some would condense or form dimers, as those of Al and Ga do strongly.", "surface": "amorphous HfF₄. The reacting atom is one of the top Hf atoms, chosen for its low coordination. It starts with 6 F as neighbours, of which 2 F are terminal. Only paths that hand the ligand to that atom were searched.", "series": [{"series": "On fluorides and fluorinated surfaces, HI hands one I to a metal atom, and leaves with one of the surface's halogen atoms", "what_changes": "the surface", "here": "amorphous HfF₄"}, {"series": "On surfaces of HfF₄, HI hands one I to a metal atom, and leaves with one of the surface's halogen atoms", "what_changes": "the face or the site", "here": "amorphous HfF₄"}, {"series": "On amorphous HfF₄, HL hands one L to one Hf atom, and leaves with one of the surface's halogen atoms", "what_changes": "the ligand L", "here": "I"}], "method": {"slab": "The slab is the lowest of 16 melts that were quenched within about 25 ps by the learned potential PET-MAD with D3(BJ). Both its sides were relaxed in r²SCAN+rVV10 before its lowest atoms were held. For this record DFT relaxed all but the 41 held atoms of the slab's 105 (Hf₂₁F₈₄), in a periodic cell of 11.80 by 11.80 Å at 90° (1.39 nm²) that is 25 Å high.", "dft": "Plane-wave PAW DFT, with a cutoff of 570 eV (around which the plane waves fade out), the Γ point alone, Gaussian smearing of 0.02 eV and a dipole correction. Each gas is one molecule in a box, at the same cutoff. Structures were converged on r²SCAN+rVV10's own forces, to 0.03 eV/Å unless a doubt says otherwise, by our optimiser, in which a learned potential only chooses the next point. Each energy is then a single point with a search for lower electronic states, magnetic ones included. The values in HSE06-D3(BJ), rev-vdW-DF2, RPBE and ωB97M-V are such single points on r²SCAN+rVV10's structures, and not those methods' own minima or saddles. RPBE has no dispersion term, so can put a state that dispersion binds, as it does a large adsorbed molecule, far too high.", "search": "Paths were searched with the potential PET-MAD (PET-MAD-S 1.6, learned from r²SCAN without spin), with D3(BJ) added. From 14 choices of reacting atoms it relaxed 211 poses with the bonds half made, tried to climb from 35 of them to saddles, and drove the bonds from 20 other starts, and found 39 paths, repeats included. The choices were of these sorts: H goes to a terminal F of the same Hf atom; H goes to a bridging F of the same Hf atom; H goes to a bridging F that isn't bonded to that Hf atom; H goes to a terminal F that isn't bonded to that Hf atom. 4 of the lowest paths were then tried in the DFT run that gave the path that was first chosen. Each saddle has a negative curvature in DFT, and was followed down on both sides. A lower path, or another reaction altogether, may exist. Any barrier between the gas and the path's start wasn't searched for in DFT. Where a path's products lie above its saddle, it was ranked mostly by their energy in the potential. The potential also searched for deeper bound states, from about 30 starts in which the ligand had already passed. In r²SCAN+rVV10, none had a rise to the products over 0.1 eV above the path's largest.", "zero_point_terms": "They are harmonic, from the vibrations of 9 atoms at and around the reacting bonds, with all the others held.", "warnings": "The optimiser's points go through the program's interface for dynamics, which can warn of a trajectory's energy whenever the search jumps to an unrelated structure. A real change of electronic state at a given structure shows against its single point, and is then listed as a doubt."}, "known_errors": ["This sort missed our check against the temperatures at which chlorosilanes begin to exchange Cl for F on fluoride powders, which tests only an order. Over 14 cases, the path's highest point over the free reagent in r²SCAN+rVV10 put 16 of 22 like pairs (73%) in the measured order, where the mark was 75% and chance gives 50%. No other reagent or sort of surface was tested. Si(CH₃)₄, which doesn't react, lay above SiCl₄ on 5 of the 5 fluorides that have both values, where the mark was 5 of 6. No single step's measured barrier was found.", "A search with twice the effort and another seed led DFT to a highest saddle or a product over 0.1 eV lower in 8 of 28 repeated cases (by up to 1.19 eV), and to another sort of outcome in 3. On bare oxides alone, it found a lower one in 4 of 7. A finer k-mesh changed 14 cases' energies by 0.003 eV on average (0.4% of their mean size), and by at most 0.01.", "Molecules and crystals passed our check of the changes between like cases, against measured or tabulated enthalpies, which include the vibrations that these energies lack. r²SCAN+rVV10's mean errors, with their shares of the enthalpies' mean size, were 0.17 eV (5%) for 19 sublimations of halides, 0.10 eV (9%) for 13 gaseous dimers and adducts, 0.31 eV (33%) for 9 gas reactions that each exchange two to four F for Cl (half of it from InF₃ alone) and 0.33 eV (35%) for 4 reactions that form gaseous acetylacetonates. In the first two groups its values mostly lie above the enthalpies. On r²SCAN+rVV10's structures the four shares were 4, 8, 50 and 52% in HSE06-D3(BJ); 11, 10, 39 and 46% in rev-vdW-DF2; 43, 42, 41 and 53% in RPBE; 4, 5, 35 and 24% in ωB97M-V.", "Energies are electronic ones, extrapolated to no smearing, with no zero-point, thermal or entropy terms and no spin–orbit coupling. They hold for this slab and coverage, and the slab's size wasn't varied for this case."], "doubts": ["An amorphous surface has many unlike sites, and this is one site of one small model."], "reacting_bonds": {"site_and_mechanism": "H goes to a terminal F of the same Hf atom", "bonds_to_form": ["I107–Hf101", "H106–F58"], "bonds_to_break": ["H106–I107"], "bonds_free_to_break_or_stay": ["F58–Hf101"]}, "outcome": "One saddle was found on the path. The step's largest rise is from the path's start to the products apart. ", "values": [{"quantity": "barrier", "definition": "The energy of the saddle less that of the path's start.", "eV": {"r²SCAN+rVV10": 0.36, "HSE06-D3(BJ)": 0.39, "rev-vdW-DF2": 0.35, "RPBE": 0.34, "ωB97M-V": 0.5}, "agreement": "The slab's 4 methods with dispersion span 0.15 eV, or 42% of r²SCAN+rVV10's value.", "zero_point_term_to_add_eV": {"r²SCAN+rVV10": -0.05}}, {"quantity": "saddle's energy from the gas", "definition": "The energy of the saddle less that of the reactants apart. It's negative where the saddle lies below the gas's level.", "eV": {"r²SCAN+rVV10": -0.13, "HSE06-D3(BJ)": -0.09, "rev-vdW-DF2": 0.0, "RPBE": 0.56, "ωB97M-V": 0.04}, "agreement": "The slab's 4 methods with dispersion disagree on the sign, and span 0.17 eV, or 131% of r²SCAN+rVV10's value. RPBE, without dispersion, has the opposite sign to r²SCAN+rVV10.", "zero_point_term_to_add_eV": {"r²SCAN+rVV10": 0.0}}, {"quantity": "reverse barrier", "definition": "The energy of the saddle less that of the path's end.", "eV": {"r²SCAN+rVV10": 0.15, "HSE06-D3(BJ)": 0.2, "rev-vdW-DF2": 0.08, "RPBE": 0.08, "ωB97M-V": 0.25}, "agreement": "The slab's 4 methods with dispersion span 0.17 eV, or 113% of r²SCAN+rVV10's value.", "zero_point_term_to_add_eV": {"r²SCAN+rVV10": -0.12}}, {"quantity": "largest rise", "definition": "Each method's own largest rise from one state to a later one, between the reactants and the products, among the states that it calculated. In r²SCAN+rVV10 it's from the path's start to the products apart.", "eV": {"r²SCAN+rVV10": 0.8, "HSE06-D3(BJ)": 0.63, "rev-vdW-DF2": 0.71, "RPBE": 0.58, "ωB97M-V": 0.76}, "agreement": "The slab's 4 methods with dispersion span 0.17 eV, or 21% of r²SCAN+rVV10's value.", "zero_point_term_to_add_eV": {"r²SCAN+rVV10": 0.02}}, {"quantity": "adsorption energy", "definition": "The energy of the path's start less that of the reactants apart. It's negative where the gas binds, before it reacts. Only places near the reacting sites were searched.", "eV": {"r²SCAN+rVV10": -0.49, "HSE06-D3(BJ)": -0.48, "rev-vdW-DF2": -0.34, "RPBE": 0.23, "ωB97M-V": -0.46}, "agreement": "The slab's 4 methods with dispersion agree on the sign, and span 0.15 eV, or 31% of r²SCAN+rVV10's value. RPBE, without dispersion, has the opposite sign to r²SCAN+rVV10.", "zero_point_term_to_add_eV": {"r²SCAN+rVV10": 0.06}}, {"quantity": "reaction energy", "definition": "The energy of the products apart less that of the reactants apart. It's negative where the step releases energy. The surface after was relaxed from this path's end, and may not be in its lowest form.", "eV": {"r²SCAN+rVV10": 0.3, "HSE06-D3(BJ)": 0.15, "rev-vdW-DF2": 0.37, "RPBE": 0.58, "ωB97M-V": 0.3}, "agreement": "The slab's 4 methods with dispersion agree on the sign, and span 0.22 eV, or 73% of r²SCAN+rVV10's value. RPBE, without dispersion, has the same sign as r²SCAN+rVV10.", "zero_point_term_to_add_eV": {"r²SCAN+rVV10": 0.07}}, {"quantity": "reaction energy before anything leaves", "definition": "The energy of the path's end less that of the reactants apart.", "eV": {"r²SCAN+rVV10": -0.28, "HSE06-D3(BJ)": -0.29, "rev-vdW-DF2": -0.08, "RPBE": 0.48, "ωB97M-V": -0.21}, "agreement": "The slab's 4 methods with dispersion agree on the sign, and span 0.21 eV, or 75% of r²SCAN+rVV10's value. RPBE, without dispersion, has the opposite sign to r²SCAN+rVV10.", "zero_point_term_to_add_eV": {"r²SCAN+rVV10": 0.12}}, {"quantity": "desorption energy of what leaves", "definition": "The energy of the products apart less that of the path's end. It includes the surface's relaxation afterwards, and no barrier to it was searched for.", "eV": {"r²SCAN+rVV10": 0.58, "HSE06-D3(BJ)": 0.44, "rev-vdW-DF2": 0.45, "RPBE": 0.1, "ωB97M-V": 0.51}, "agreement": "The slab's 4 methods with dispersion agree on the sign, and span 0.14 eV, or 24% of r²SCAN+rVV10's value. RPBE, without dispersion, has the same sign as r²SCAN+rVV10.", "zero_point_term_to_add_eV": {"r²SCAN+rVV10": -0.05}}], "rate_constants": {"about": "log₁₀ of rates in s⁻¹ over one saddle at one site, by harmonic transition-state theory. Each takes its method's energies, and r²SCAN+rVV10's quantum vibrations of the atoms that the zero-point terms cover, with those under 50 cm⁻¹ raised to that. The spread is that of the methods with dispersion. It isn't the whole error, since tunnelling, other paths, anharmonic motion and the other atoms' entropy are left out. None is given where a barrier is too low for the theory, or from a molecule that the method binds by under 3kT. They haven't been checked against measurements, and aren't rates of growth or etching.", "tables": [{"of": "From the gas over the saddle. It's for a free site and an ideal gas at 1 Torr, and holds while adsorbed molecules mostly desorb again. None is given where they would mostly fill the site. The products lie above this saddle, so the whole step can be far slower.", "rates": [{"celsius": 150, "log10_per_second": {"r²SCAN+rVV10": 3.4, "HSE06-D3(BJ)": 2.9, "rev-vdW-DF2": 1.8, "RPBE": -4.9, "ωB97M-V": 1.4}, "spread_in_decades": 2.0}, {"celsius": 250, "log10_per_second": {"r²SCAN+rVV10": 3.1, "HSE06-D3(BJ)": 2.8, "rev-vdW-DF2": 1.8, "RPBE": -3.6, "ωB97M-V": 1.5}, "spread_in_decades": 1.6}, {"celsius": 350, "log10_per_second": {"r²SCAN+rVV10": 3.0, "HSE06-D3(BJ)": 2.7, "rev-vdW-DF2": 1.9, "RPBE": -2.7, "ωB97M-V": 1.6}, "spread_in_decades": 1.4}]}, {"of": "From the path's start over the saddle. The molecule can desorb instead, so this doesn't rank gases by how readily they react. The products lie above this saddle, so the whole step can be far slower.", "rates": [{"celsius": 150, "log10_per_second": {"r²SCAN+rVV10": 8.8, "HSE06-D3(BJ)": 8.5, "rev-vdW-DF2": 9.0, "RPBE": null, "ωB97M-V": 7.2}, "spread_in_decades": 1.8}, {"celsius": 250, "log10_per_second": {"r²SCAN+rVV10": 9.5, "HSE06-D3(BJ)": 9.3, "rev-vdW-DF2": 9.6, "RPBE": null, "ωB97M-V": 8.2}, "spread_in_decades": 1.4}, {"celsius": 350, "log10_per_second": {"r²SCAN+rVV10": 10.0, "HSE06-D3(BJ)": 9.8, "rev-vdW-DF2": 10.1, "RPBE": null, "ωB97M-V": 8.9}, "spread_in_decades": 1.2}]}, {"of": "Backwards from the path's end over the saddle. The molecule can desorb instead, so this doesn't rank gases by how readily they react.", "rates": [{"celsius": 150, "log10_per_second": {"r²SCAN+rVV10": null, "HSE06-D3(BJ)": 11.6, "rev-vdW-DF2": null, "RPBE": null, "ωB97M-V": 11.1}}, {"celsius": 250, "log10_per_second": {"r²SCAN+rVV10": null, "HSE06-D3(BJ)": 11.8, "rev-vdW-DF2": null, "RPBE": null, "ωB97M-V": 11.4}}, {"celsius": 350, "log10_per_second": {"r²SCAN+rVV10": null, "HSE06-D3(BJ)": 12.0, "rev-vdW-DF2": null, "RPBE": null, "ωB97M-V": 11.6}}]}]}, "states": {"about": "All of these are r²SCAN+rVV10's, unless a key names another method. An atom's number is its place in the cell, and a bonded neighbour is any atom within about 1.3 times the sum of the covalent radii, which at a saddle can be a mere contact. Energies count from the surface before the step, with any arriving gas far away. An imaginary wavenumber is from DFT's curvature along a direction that the optimiser's model gave, so its size is a lower limit. Stiff vibrations are the harmonic ones above 1300 cm⁻¹, of the atoms around the reacting bonds alone. A slab's gap and edges are those of the whole thin slab at its k-points, surface states and underside included, so they aren't the material's own. Where a molecule has no bound empty level, its LUMO is a state of its box. The dipole is the whole cell's, and is positive where its positive end is on top.", "in_order": [{"state": "the surface before the step", "is": "a minimum", "lengths_Å": {"F58–Hf101": 1.88}, "bonded_neighbours_Å": {"F58": "Hf101 1.88", "Hf101": "F58 1.88, F29 1.88, F81 2.06, F43 2.08, F40 2.08, F64 2.14"}, "bader_charges_e": {"F58": -0.68, "Hf101": 2.89}, "gap_eV": {"r²SCAN+rVV10": 6.51, "HSE06-D3(BJ)": 8.09}, "band_edges_from_the_vacuum_eV": {"r²SCAN+rVV10": {"highest_filled": -10.42, "lowest_empty": -3.9}, "HSE06-D3(BJ)": {"highest_filled": -11.54, "lowest_empty": -3.45}}, "dipole_e_Å": 0.31}, {"state": "the arriving gas", "is": "a molecule of HI", "lengths_Å": {"H106–I107": 1.61}, "stiff_vibrations_per_cm": [2320], "bonded_neighbours_Å": {"H106": "I107 1.61", "I107": "H106 1.61"}, "bader_charges_e": {"H106": -0.06, "I107": 0.06}, "homo_lumo_gap_eV": {"r²SCAN+rVV10": 5.61, "HSE06-D3(BJ)": 6.19}}, {"state": "the path's start", "is": "a minimum", "energy_eV": -0.49, "lengths_Å": {"I107–Hf101": 3.11, "H106–F58": 3.06, "H106–I107": 1.63, "F58–Hf101": 1.91}, "stiff_vibrations_per_cm": [2194], "bonded_neighbours_Å": {"F58": "Hf101 1.91", "Hf101": "F29 1.89, F58 1.91, F43 2.07, F81 2.10, F64 2.12, F40 2.20, I107 3.11", "H106": "I107 1.63", "I107": "H106 1.63, Hf101 3.11"}, "bader_charges_e": {"F58": -0.71, "Hf101": 2.84, "H106": 0.04, "I107": 0.1, "sum over the atoms from the gas": 0.14}, "gap_eV": {"r²SCAN+rVV10": 4.55, "HSE06-D3(BJ)": 5.54}, "dipole_e_Å": 0.69}, {"state": "the saddle", "is": "a saddle", "energy_eV": -0.13, "lengths_Å": {"I107–Hf101": 2.99, "H106–F58": 1.32, "H106–I107": 1.78, "F58–Hf101": 2.05}, "angles_deg": {"H106–I107–Hf101": 56, "F58–Hf101–I107": 69, "I107–H106–F58": 143, "Hf101–F58–H106": 92}, "imaginary_wavenumber_per_cm": 447, "bonded_neighbours_Å": {"F58": "Hf101 2.05", "Hf101": "F29 1.88, F58 2.05, F43 2.05, F81 2.10, F64 2.11, F40 2.14, I107 2.99", "H106": "I107 1.78", "I107": "H106 1.78, Hf101 2.99"}, "bader_charges_e": {"F58": -0.7, "Hf101": 2.83, "H106": 0.34, "I107": -0.24}, "gap_eV": {"r²SCAN+rVV10": 4.25, "HSE06-D3(BJ)": 5.22}, "dipole_e_Å": 0.55}, {"state": "the path's end", "is": "a minimum", "energy_eV": -0.28, "lengths_Å": {"I107–Hf101": 2.83, "H106–F58": 0.98, "H106–I107": 2.25, "F58–Hf101": 2.26}, "stiff_vibrations_per_cm": [2869], "bonded_neighbours_Å": {"F58": "H106 0.98, Hf101 2.26", "Hf101": "F29 1.88, F43 2.06, F40 2.11, F64 2.11, F81 2.11, F58 2.26, I107 2.83", "H106": "F58 0.98", "I107": "Hf101 2.83"}, "bader_charges_e": {"F58": -0.75, "Hf101": 2.79, "H106": 0.69, "I107": -0.5}, "gap_eV": {"r²SCAN+rVV10": 3.84, "HSE06-D3(BJ)": 4.76}, "dipole_e_Å": 0.41}, {"state": "the surface after the step", "is": "a minimum", "lengths_Å": {"I107–Hf101": 2.68}, "bonded_neighbours_Å": {"Hf101": "F29 1.88, F81 2.06, F43 2.07, F40 2.08, F64 2.13, I107 2.68", "I107": "Hf101 2.68"}, "bader_charges_e": {"Hf101": 2.72, "I107": -0.5}, "gap_eV": {"r²SCAN+rVV10": 3.83, "HSE06-D3(BJ)": 4.73}, "band_edges_from_the_vacuum_eV": {"r²SCAN+rVV10": {"highest_filled": -7.66, "lowest_empty": -3.83}, "HSE06-D3(BJ)": {"highest_filled": -8.1, "lowest_empty": -3.37}}, "dipole_e_Å": 0.38}, {"state": "the leaving gas", "is": "a molecule of HF", "lengths_Å": {"H106–F58": 0.92}, "stiff_vibrations_per_cm": [4093], "bonded_neighbours_Å": {"F58": "H106 0.92", "H106": "F58 0.92"}, "bader_charges_e": {"F58": -0.72, "H106": 0.72}, "homo_lumo_gap_eV": {"r²SCAN+rVV10": 9.74, "HSE06-D3(BJ)": 10.74}}]}, "structures": {"about": "Positions in Å of the reacting groups and the atoms that hold them, with the vacuum along +z. The minima and saddles are r²SCAN+rVV10's. The slab is periodic in its plane, so two bonded atoms may be printed a cell apart.", "the path's start": "F29 11.03 6.09 16.62; F40 10.13 8.51 15.61; F43 10.94 7.14 13.74; F58 8.44 4.99 15.34; F64 8.49 7.23 13.79; F81 10.69 4.79 14.21; Hf101 9.76 6.37 15.25; H106 6.56 6.68 17.07; I107 8.00 7.10 17.71", "the saddle": "F29 11.33 6.12 16.41; F40 10.18 8.54 15.64; F43 10.93 7.22 13.75; F58 8.57 4.88 15.61; F64 8.47 7.06 13.83; F81 10.58 4.85 14.15; Hf101 9.85 6.45 15.31; H106 7.99 5.48 16.64; I107 8.01 6.97 17.60", "the path's end": "F29 11.44 6.11 16.31; F40 10.22 8.55 15.66; F43 10.91 7.28 13.74; F58 8.54 4.68 15.53; F64 8.47 6.97 13.85; F81 10.52 4.88 14.14; Hf101 9.88 6.50 15.34; H106 8.03 5.00 16.31; I107 8.15 6.87 17.54"}, "run_times": ["search for a molecule's low forms with the learned potential OrbMol-v2, 2 runs (2 atoms): 9 to 16 s each on 8 vCPUs (AMD EPYC).", "search for the step's paths with the learned potential PET-MAD and D3(BJ) (107 atoms): 2,249 s on 16 vCPUs (Intel Xeon).", "r²SCAN+rVV10 relaxation, with the learned potential PET-MAD choosing the steps, 14 runs (105 to 107 atoms): 49 to 176 s each on 16 vCPUs (AMD EPYC, AMD EPYC 9755, Intel Xeon).", "r²SCAN+rVV10 single point, with a search for lower electronic states, 20 runs (105 to 107 atoms): 110 to 344 s each on 16 vCPUs (AMD EPYC, AMD EPYC 9755, Intel Xeon, Intel Xeon 6975P-C).", "r²SCAN+rVV10 relaxation of a molecule in the DFT code, with the learned potential PET-MAD choosing the steps, 3 runs (2 atoms): 15 to 21 s each on 8 vCPUs (AMD EPYC).", "r²SCAN+rVV10 single point of a molecule in the DFT code, with a search for lower electronic states, 5 runs (2 atoms): 14 to 56 s each on 8 vCPUs (AMD EPYC).", "r²SCAN+rVV10 search for saddles and their ends in the DFT code, with the learned potential PET-MAD choosing the steps, 2 runs (107 atoms): 600 to 1,140 s each on 16 vCPUs (AMD EPYC, AMD EPYC 9755).", "rev-vdW-DF2 single point of a molecule in the DFT code, with a search for lower electronic states, 4 runs (2 atoms): 14 to 21 s each on 8 vCPUs (AMD EPYC).", "RPBE single point of a molecule in the DFT code, with a search for lower electronic states, 4 runs (2 atoms): 8 to 11 s each on 8 vCPUs (AMD EPYC).", "HSE06-D3(BJ) single point of a molecule in the DFT code, with a search for lower electronic states, 4 runs (2 atoms): 13 to 23 s each on 8 vCPUs (AMD EPYC, Intel Xeon).", "ωB97M-V single point of a molecule in the DFT code, with a search for lower electronic states, 4 runs (2 atoms): 36 to 90 s each on 8 vCPUs (AMD EPYC).", "rev-vdW-DF2 single point, with a search for lower electronic states, 3 runs (105 atoms): 50 to 75 s each on 16 vCPUs (AMD EPYC, Intel Xeon, Intel Xeon 6975P-C).", "RPBE single point, with a search for lower electronic states, 3 runs (105 atoms): 32 to 85 s each on 16 vCPUs (AMD EPYC, Intel Xeon).", "HSE06-D3(BJ) single point, with a search for lower electronic states (105 atoms): 21 s on one H100.", "ωB97M-V single point, with a search for lower electronic states (105 atoms): 45 s on one H100.", "rev-vdW-DF2 single points on 4 structures in the DFT code, with a search for lower electronic states (107 atoms): 239 s on 16 vCPUs (Intel Xeon).", "RPBE single points on 4 structures in the DFT code, with a search for lower electronic states (107 atoms): 329 s on 16 vCPUs (Intel Xeon).", "HSE06-D3(BJ) single points on 4 structures in the DFT code, with a search for lower electronic states (107 atoms): 69 s on one H100.", "ωB97M-V single points on 4 structures in the DFT code, with a search for lower electronic states (107 atoms): 194 s on one H100.", "r²SCAN+rVV10 force constants by finite differences in the DFT code, 8 runs (105 to 107 atoms): 473 to 1,137 s each on 16 vCPUs (AMD EPYC, AMD EPYC 9755, Intel Xeon, Intel Xeon 6975P-C).", "r²SCAN+rVV10 force constants by finite differences in the DFT code, 2 runs (2 atoms): 35 to 41 s each on 8 vCPUs (AMD EPYC).", "search for bound states with the learned potential PET-MAD and D3(BJ), 2 runs (107 atoms): 162 to 244 s each on 16 vCPUs (AMD EPYC).", "rev-vdW-DF2 single points on 3 structures in the DFT code, with a search for lower electronic states (107 atoms): 261 s on 16 vCPUs (AMD EPYC 9755).", "RPBE single points on 3 structures in the DFT code, with a search for lower electronic states (107 atoms): 197 s on 16 vCPUs (AMD EPYC 9755).", "HSE06-D3(BJ) single points on 3 structures in the DFT code, with a search for lower electronic states (107 atoms): 54 s on one H100.", "ωB97M-V single points on 3 structures in the DFT code, with a search for lower electronic states (107 atoms): 135 s on one H100.", "HSE06-D3(BJ) single point, with a search for lower electronic states (105 atoms): 20 s on one H200.", "ωB97M-V single point, with a search for lower electronic states (105 atoms): 47 s on one H200.", "search for low forms with the learned potential PET-MAD and D3(BJ) (105 atoms): 989 s on 16 vCPUs (Intel Xeon).", "HSE06-D3(BJ) single point, with a search for lower electronic states (105 atoms): 491 s on 16 vCPUs (AMD EPYC).", "ωB97M-V single point, with a search for lower electronic states (105 atoms): 3,686 s on 16 vCPUs (Intel Xeon).", "r²SCAN+rVV10 relaxation of a molecule in the DFT code, with the learned potential OrbMol-v2 choosing the steps, 2 runs (2 atoms): 12 s each on 16 vCPUs (AMD EPYC)."]}